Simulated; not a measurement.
{"formula": "MgAg8Au2", "space_group": "C2/m", "property": "plasma frequency and Fermi velocity", "method": {"name": "r²SCAN", "program": "The DFT code and BoltzTraP2 26.3.1", "known_error": "In our tests on 28 metals, its plasma frequencies missed the measured ones by 13% in the median and were mostly too high, most of all in the magnets Fe and FeSn, at 1.7 and 2.6 times the measured."}, "notes": ["BoltzTraP2 interpolated the bands from 7192 irreducible k-points. The sums over the Fermi surface are at 300 K, without spin–orbit coupling. The plasma frequency is Drude's, unscreened. All electrons are taken to have one mean free path λ, which isn't calculated. Correlations that make electrons heavier are left out."], "structure": {"cell": {"a": 14.806, "b": 4.108, "c": 6.515, "beta": 105.36}, "sites": [["Mg", "2a", 0, 0, 0], ["Ag", "4i", 0.0903, 0, 0.4547], ["Ag", "4i", 0.1819, 0, 0.9109], ["Ag", "4i", 0.3647, 0, 0.817], ["Ag", "4i", 0.4536, 0, 0.2711], ["Au", "4i", 0.2725, 0, 0.3619]], "relaxed_in": "r²SCAN", "starting_structure": "a calculated one from the Alexandria database"}, "values": {"plasma_frequency_eV": 7.37, "rms_fermi_velocity_1e5_m_per_s": 11.7, "resistivity_times_mean_free_path_1e-16_ohm_m2": 11.1, "lowest_plasma_frequency_eV": 7.26, "highest_plasma_frequency_eV": 7.51, "resistivity_times_mean_free_path_along_best_axis_1e-16_ohm_m2": 10.8, "resistivity_times_mean_free_path_along_worst_axis_1e-16_ohm_m2": 11.4}, "ground_state": {"method": "r²SCAN", "program": "dft", "energy_above_hull_meV_per_atom": 52, "magnetic_order": "none"}, "notes_on_the_results": {"notes": ["The plasma frequency is 7.51 eV at 27° from c, 7.33 at 16° from [101] and 7.26 along b, with a root mean square of 7.37. On their own k-mesh, these sums have 0.26 states per eV and atom at the Fermi level.", "The resistivity times λ is 10.8 × 10⁻¹⁶ Ω m² at 19° from c, 11.1 at 19° from the normal to the bc plane and 11.4 along b, with a harmonic mean of 11.1."]}, "run_times": {"this_property": ["r²SCAN single point with band energies, 22 runs (11 atoms, 240 k-points): from 13 s (bands at 121 k-points) to 45 s (bands at 719 k-points) on 16 vCPUs, summing to 8.4 min.", "BoltzTraP2, band interpolation and Boltzmann transport, 4 runs (11 atoms): from 13 s (5 bands, 121 irreducible k-points) to 40 s (6 bands, 2,570 irreducible k-points) on 4 vCPUs (Intel Xeon), summing to 82 s.", "BoltzTraP2, band interpolation and Boltzmann transport (11 atoms, 6 bands, 7,192 irreducible k-points): 5.0 min on 32 vCPUs (AMD EPYC).", "Together these used 5.0 vCPU-hours."]}}